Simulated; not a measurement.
{"formula": "SrMgRh", "space_group": "P4/nmm", "property": "plasma frequency and Fermi velocity", "method": {"name": "r²SCAN", "program": "The DFT code and BoltzTraP2 26.3.1", "known_error": "In our tests on 28 metals, its plasma frequencies missed the measured ones by 13% in the median and were mostly too high, most of all in the magnets Fe and FeSn, at 1.7 and 2.6 times the measured."}, "notes": ["BoltzTraP2 interpolated the bands from 147 irreducible k-points. The sums over the Fermi surface are at 300 K, without spin–orbit coupling. The plasma frequency is Drude's, unscreened. All electrons are taken to have one mean free path λ, which isn't calculated. Correlations that make electrons heavier are left out."], "structure": {"origin_choice": 2, "cell": {"a": 4.268, "c": 7.885}, "sites": [["Sr", "2c", 0.25, 0.25, 0.3409], ["Mg", "2a", 0.75, 0.25, 0], ["Rh", "2c", 0.25, 0.25, 0.789]], "relaxed_in": "r²SCAN", "starting_structure": "a calculated one from the Alexandria database"}, "values": {"plasma_frequency_eV": 3.88, "rms_fermi_velocity_1e5_m_per_s": 4.65, "resistivity_times_mean_free_path_1e-16_ohm_m2": 18.1, "lowest_plasma_frequency_eV": 3.03, "highest_plasma_frequency_eV": 4.24, "resistivity_times_mean_free_path_along_best_axis_1e-16_ohm_m2": 15.9, "resistivity_times_mean_free_path_along_worst_axis_1e-16_ohm_m2": 25.0}, "ground_state": {"method": "r²SCAN", "program": "dft", "energy_above_hull_meV_per_atom": 30, "magnetic_order": "none"}, "notes_on_the_results": {"notes": ["The plasma frequency is 4.24 eV in the ab plane and 3.03 along c, with a root mean square of 3.88. On their own k-mesh, these sums have 0.64 states per eV and atom at the Fermi level.", "The resistivity times λ is 15.9 × 10⁻¹⁶ Ω m² in the ab plane and 25.0 along c, with a harmonic mean of 18.1."]}, "run_times": {"this_property": ["r²SCAN single point with band energies, 2 runs (6 atoms, 294 k-points): 12 s (bands at 60 k-points) and 18 s (bands at 147 k-points) on 4 vCPUs (AMD EPYC).", "r²SCAN single point with band energies (6 atoms, 294 k-points, bands at 320 k-points): 10 s on 16 vCPUs (AMD EPYC).", "BoltzTraP2, band interpolation and Boltzmann transport, 2 runs (6 atoms, 3 bands): 7 s (60 irreducible k-points) and 7 s (147 irreducible k-points) on 4 vCPUs (AMD EPYC).", "Together these used 5.6 vCPU-minutes."]}}